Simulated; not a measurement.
{"formula": "InGaAs2", "space_group": "P-4m2", "property": "point defect", "of": {"defect": "In on Ga's site"}, "method": {"name": "HSE06 supercell at one k-point, with the atoms held where r²SCAN+rVV10 left them after a search in PBEsol, and corrected for its size", "program": "VASP 6.6.1, with our DFT code for the band gap and the permittivities, and pydefect 0.10.1 for the correction", "known_error": "This sort of defect wasn't checked systematically, but donors' levels deeper than 0.1 eV were 0.3 eV from measured ones on average, and anion vacancies' 0.5 eV."}, "notes": ["Charges from +2 to −2 were calculated, in a supercell of 48 atoms whose images lie 11.0 Å apart. There, at one mean-value k-point, away from Γ, VASP relaxed twelve defect structures with PBEsol, and then, with r²SCAN+rVV10, the best at each charge that the defect held. A relaxation stops, often at its first step in the second functional, once it is predicted to gain under 4 meV more in the first or 8 meV in the second, and that gain is counted. One that runs out of steps may have up to 50 meV left. The size correction (after Kumagai and Oba) uses a static permittivity of 14.7 to 15.3 by axis. Across a direct gap of only 0.37 eV that permittivity may be too large, and so the correction too small.", "VASP then ran HSE06 on one of the defect's structures and on the perfect cell, with the atoms held. Those are the states that were stable in r²SCAN or might become so, and the hybrid hasn't tested any other charge. The valence-band top is the perfect cell's highest level, moved by r²SCAN's step from its k-point to the true top, and the gap of 0.7 eV is HSE06's by our DFT code.", "An electron that might trap itself beside it wasn't sought. Only the nearest neighbours are listed, so longer bonds may be left out."], "caution": "The crystal's structure or ground state is in some doubt; see the notes after the results.", "values": {"host_band_gap_eV": 0.7, "stable_charges": [0], "transition_levels": []}, "structure": {"cell": {"a": 4.136, "c": 5.898}, "sites": [["In", "1a", 0, 0, 0], ["Ga", "1c", 0.5, 0.5, 0.5], ["As", "2g", 0, 0.5, 0.2702]], "relaxed_in": "r²SCAN+rVV10", "starting_structure": "a calculated one from the Materials Project"}, "ground_state": {"method": "r²SCAN+rVV10", "program": "our DFT code", "energy_above_hull_meV_per_atom": 23, "magnetic_order": "none"}, "notes_on_the_results": {"notes": ["The defect is neutral at every Fermi level, with no level found in the gap. No positive state was found to be stable in the gap. No negative state was found to be stable in the gap.", "Counting from the valence-band top, the study from r²SCAN+rVV10's energies, in the same gap, has no level in the gap.", "At a charge of 0, it has 4 As at 2.62 Å, where Ga had 4 As at 2.47 Å.", "The remaining notes are on the crystal's structure and ground state.", "Another structure of this formula, one from Alexandria in space group I-42d, lies 15 meV per atom below the crystal.", "In r²SCAN+rVV10, a gap as narrow as this crystal's is often half the real one, or less."]}, "run_times": {"this_property": ["Our DFT code, r²SCAN single point, 2 runs (4 atoms): 5 s (96 k-points) and 10 s (392 k-points) on 4 vCPUs (AMD EPYC).", "Our DFT code, r²SCAN single point with band energies, 4 runs (4 atoms): from 6 s (216 k-points, bands at 3 k-points) to 14 s (216 k-points, bands at 138 k-points) on 4 vCPUs (AMD EPYC), summing to 34 s.", "Our DFT code, HSE06 single point with band energies (4 atoms, 245 k-points, bands at 1 k-point): 33 s on 16 vCPUs (AMD EPYC).", "Our DFT code, r²SCAN DFPT Γ-point phonons, permittivity and Born charges with their ground state (4 atoms, 392 k-points, further k-points of its own for the field's response): 38 s on 16 vCPUs (AMD EPYC).", "pydefect, finite-size charge corrections, 11 runs: 2 to 3 s each on 4 vCPUs (AMD EPYC), summing to 26 s.", "Its runs, timed or not, include those on the perfect crystal, and the semilocal search for the defect's structures."]}}